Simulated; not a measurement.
{"formula": "InSnMoO6", "space_group": "P4_2nm", "property": "piezoelectric response", "method": {"name": "r²SCAN+U (U = 2.7 eV on Mo), from the Berry phases and stresses of strained cells, the Born charges and the vibrations at Γ, at 0 K, with those charges from Berry phases, and with the electronic permittivity in HSE06, in its magnetic order", "program": "dft", "known_error": "In our tests of r²SCAN on three crystals like wurtzite, d₃₃ was 2 to 20% from the measured one, and a soft crystal's coefficients, or those whose electrons' and atoms' parts largely cancel, can be much further off; none of those tests was on a magnet."}, "notes": ["Perturbation theory here doesn't take r²SCAN with spin, so the electronic permittivity, on which k² and g rest in part, is HSE06's. In our tests HSE06's electronic permittivity was 5% below the measured one in MnO, and 7 to 25% below PBEsol+U's in four oxides.", "The coefficients are the independent ones of one domain, in Voigt's notation, with x along a and y in the plane of a and b. e is for a held strain, and d for a free crystal. Both change sign in the inverted crystal.", "The values leave out spin–orbit coupling.", "The remaining notes are on the crystal's structure and ground state.", "The gap in r²SCAN+U may be too narrow, but a U on Mo or W can also open a gap in a crystal that is really a metal.", "r²SCAN+U can choose the wrong magnetic order, or give one to a crystal that really has none.", "A U can give moments to a compound with one d electron that really has none, as it does the metal SrVO₃, and VO₂, whose ions really pair."], "caution": "Some of these results are doubtful; see the notes after them.", "values": {"largest_longitudinal_e_C_per_m2": 0.33, "largest_longitudinal_d_pC_per_N": 1.0, "largest_shear_d_pC_per_N": 1.2, "size_of_hydrostatic_d_pC_per_N": 0.6, "largest_longitudinal_g_mV_m_per_N": 6.5, "largest_thickness_coupling_k2_percent": 0.2, "largest_shear_thickness_coupling_k2_percent": 0.1, "largest_clamped_film_e31f_C_per_m2": 0.22, "largest_harvesting_figure_GPa": 0.2, "e_C_per_m2": {"e15": 0.11, "e31": -0.07, "e33": -0.33}, "d_pC_per_N": {"d15": 1.2, "d31": 0.2, "d33": -1.0}, "elastic_constants_GPa": {"C11": 267, "C12": 182, "C13": 160, "C33": 402, "C44": 95.1, "C66": 188}}, "structure": {"cell": {"a": 4.729, "c": 9.691}, "sites": [["In", "2a", 0, 0, 0], ["Sn", "2a", 0, 0, 0.3337], ["Mo", "2a", 0, 0, 0.666], ["O", "4c", 0.1852, 0.1852, 0.5061], ["O", "4c", 0.1961, 0.1961, 0.8237], ["O", "4c", 0.2116, 0.2116, 0.1742]], "relaxed_in": "r²SCAN+U (U = 2.7 eV on Mo)", "starting_structure": "a calculated one from the Alexandria database"}, "ground_state": {"method": "r²SCAN+U", "program": "dft", "energy_above_hull_meV_per_atom": 18, "magnetic_order": "antiferromagnetic"}, "notes_on_the_results": {"notes": ["The longitudinal e is largest in size along c, at −0.33 C/m². Of that, 0.00 comes from the electrons with the atoms held, and −0.33 from the atoms' shifts, to which the vibration at 385 cm⁻¹ (71% O and 24% Mo, by kinetic energy) gives −0.29.", "A plate's most nearly longitudinal thickness vibration has a coupling k² of up to 0.2%, with the plate's normal along c. Along it, the static permittivity with the cell held is 17.1, and the stiffness against stretching is 402 GPa. A shear thickness vibration's k² is up to 0.1%, with the normal along (x, y, z) = (0.50, 0.00, 0.87). Its motion is along (x, y, z) = (0.91, 0.00, −0.42), with an e of 0.11 C/m² in size and a stiffness at zero field of 87.2 GPa. The static permittivity along that normal is 21.1.", "In a film that its substrate holds in the plane, the transverse coefficient e₃₁,f, which is the charge on its faces for a stretch in the plane, is up to 0.22 C/m² in size, with the film's normal along (x, y, z) = (0.86, 0.00, 0.51). With that normal, e₃₁,f is −0.22 C/m² for a stretch along (x, y, z) = (−0.51, 0.00, 0.86), against −0.05 for one across that. Of the −0.22, −0.02 comes from the electrons with the atoms held, and −0.20 from the atoms' shifts, to which the vibration at 166 cm⁻¹ (71% O and 20% In, by kinetic energy) gives −0.22. The harvesting figure e₃₁,f²/ε is up to 0.20 GPa, with the normal along (x, y, z) = (0.59, 0.59, 0.56), where the film's relative permittivity is 28.3.", "In size, the largest longitudinal d is 1.0 pC/N, along c. The largest voltage coefficient g of a plate with electrodes on its faces, which is d over the free crystal's permittivity, both along its normal, is 6.5 mV m/N, along c. The largest shear coefficient of any cut is 1.2 pC/N in size, with the field along any direction 30° from c, and the shear in a plane that contains the field. The hydrostatic coefficient, which is the polarisation that an equal pressure on all sides gives, is 0.6 pC/N in size. For a field along the polar axis, in whichever sense gives the larger result, the least of the three principal strain coefficients is −0.2 pC/N. That is no further from zero than its error of 0.8 pC/N, so its sign isn't settled.", "For comparison, the crystal was relaxed again and calculated wholly in PBEsol, with a U of 4.38 eV on Mo. Its volume there is 0.1% larger. Its gap on the k-mesh is then 1.95 eV. That gives a largest longitudinal e of 0.30 C/m² and d of 1.0 pC/N. That relaxation, and any run in PBEsol with phonons or Berry phases, count in this record's times, but not in its values."]}, "run_times": {"this_property": ["r²SCAN+U finite-difference Γ-point phonons with their ground state (18 atoms, 64 k-points, spin-polarised): 3.9 min on 16 vCPUs (AMD EPYC).", "r²SCAN+U single point with Berry-phase polarisation, 7 runs (18 atoms, 108 k-points, spin-polarised): 34 to 48 s each on 4 vCPUs (AMD EPYC), summing to 5.0 min.", "r²SCAN+U single point with Berry-phase polarisation, 20 runs (18 atoms, spin-polarised): from 13 s (108 k-points) to 41 s (196 k-points) on 16 vCPUs (AMD EPYC), summing to 7.1 min.", "HSE06 single point (18 atoms, 18 k-points, spin-polarised): 1.8 min on 16 vCPUs (AMD EPYC).", "HSE06 DFPT permittivity and Born charges with their ground state (18 atoms, 18 k-points, further k-points of its own for the field's response, spin-polarised): 8.7 min on 16 vCPUs (AMD EPYC).", "PBEsol+U single point, 5 runs (18 atoms, spin-polarised): from 10 s (32 k-points, light settings) to 41 s (192 k-points) on 4 vCPUs (AMD EPYC), summing to 1.7 min.", "PBEsol+U search for the lowest filling of the orbitals, 2 runs (18 atoms, 18 k-points, spin-polarised, light settings): 12 to 67 s each on 4 vCPUs (AMD EPYC).", "PBEsol+U relaxation (18 atoms, 75 k-points, spin-polarised, 5 steps): 13 s on 16 vCPUs (AMD EPYC).", "PBEsol+U single point with band energies, 3 runs (18 atoms, 192 k-points, spin-polarised): from 18 s (bands at 20 k-points) to 22 s (bands at 41 k-points) on 16 vCPUs (AMD EPYC), summing to 62 s.", "PBEsol+U DFPT Γ-point phonons, permittivity and Born charges with their ground state (18 atoms, 64 k-points, further k-points of its own for the field's response, spin-polarised): 1.7 min on 16 vCPUs (AMD EPYC).", "PBEsol+U single point with Berry-phase polarisation, 3 runs (18 atoms, 196 k-points, spin-polarised): 46 to 48 s each on 4 vCPUs (AMD EPYC), summing to 2.3 min.", "PBEsol+U single point with Berry-phase polarisation, 2 runs (18 atoms, 196 k-points, spin-polarised): 26 to 31 s each on 16 vCPUs (AMD EPYC).", "Together these used 7.5 vCPU-hours."]}}